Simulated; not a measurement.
{"formula": "CaAs2O6", "space_group": "P-31m", "property": "shifts of the vibrations at Γ with pressure", "method": {"name": "harmonic modes at Γ, from force constants by perturbation theory in r²SCAN, in cells with 2% less and more volume, with the shape and atoms relaxed", "program": "The DFT code, with our own scripts for the modes and their slopes", "known_error": "In our tests on 14 insulators without moments, half of 62 measured slopes, all under 10 cm⁻¹ per GPa, were met within 0.4, and nine in ten within 1.1."}, "notes": ["A Grüneisen parameter is −d ln ν/d ln V, and a slope is that times the frequency over the bulk modulus, both at zero pressure and 0 K.", "Polar modes are taken at their transverse frequencies.", "In our tests, two codes' Grüneisen parameters differed by up to 0.15 for lines above 170 cm⁻¹, and mostly by up to 0.4 for those from 90 to 150, and none under 90 was compared.", "The remaining notes are on the crystal's structure and ground state.", "The gap in r²SCAN is typically 20 to 30% too narrow, by our tests."], "structure": {"cell": {"a": 4.841, "c": 5.098}, "sites": [["Ca", "1a", 0, 0, 0], ["As", "2d", "1/3", "2/3", 0.5], ["O", "6k", 0.3769, 0, 0.2981]], "relaxed_in": "r²SCAN", "starting_structure": "a calculated one from the Materials Project"}, "values": {"highest_mode_slope_cm-1_per_GPa": 4.8, "highest_mode_gruneisen_parameter": 0.77, "least_gruneisen_parameter_of_modes_from_50_cm-1": 0.29, "modes": [{"frequency_cm-1": 193, "symmetry": "Eu", "allowed_in": "infrared", "gruneisen_parameter": 3.05, "slope_cm-1_per_GPa": 4.8, "kinetic_energy_and_motion": "Ca 85%"}, {"frequency_cm-1": 208, "symmetry": "A2g", "allowed_in": "neither Raman nor infrared", "gruneisen_parameter": 0.29, "slope_cm-1_per_GPa": 0.5, "kinetic_energy_and_motion": "As 97%"}, {"frequency_cm-1": 220, "symmetry": "A2u", "allowed_in": "infrared", "gruneisen_parameter": 1.12, "slope_cm-1_per_GPa": 2.0, "kinetic_energy_and_motion": "Ca 64%, O 34%"}, {"frequency_cm-1": 277, "symmetry": "Eg", "allowed_in": "Raman", "gruneisen_parameter": 0.39, "slope_cm-1_per_GPa": 0.9, "kinetic_energy_and_motion": "O 99%"}, {"frequency_cm-1": 354, "symmetry": "A2u", "allowed_in": "infrared", "gruneisen_parameter": 1.81, "slope_cm-1_per_GPa": 5.3, "kinetic_energy_and_motion": "O 72%, Ca 21%"}, {"frequency_cm-1": 358, "symmetry": "Eu", "allowed_in": "infrared", "gruneisen_parameter": 0.4, "slope_cm-1_per_GPa": 1.2, "kinetic_energy_and_motion": "O 76%, As 23%"}, {"frequency_cm-1": 386, "symmetry": "A1g", "allowed_in": "Raman", "gruneisen_parameter": 0.54, "slope_cm-1_per_GPa": 1.7, "kinetic_energy_and_motion": "O 100%"}, {"frequency_cm-1": 413, "symmetry": "Eg", "allowed_in": "Raman", "gruneisen_parameter": 0.65, "slope_cm-1_per_GPa": 2.2, "kinetic_energy_and_motion": "As 93%"}, {"frequency_cm-1": 519, "symmetry": "Eg", "allowed_in": "Raman", "gruneisen_parameter": 0.79, "slope_cm-1_per_GPa": 3.4, "kinetic_energy_and_motion": "O 96%; stretches As–O"}, {"frequency_cm-1": 531, "symmetry": "Eu", "allowed_in": "infrared", "gruneisen_parameter": 1.08, "slope_cm-1_per_GPa": 4.7, "kinetic_energy_and_motion": "O 83%, As 16%; stretches As–O"}, {"frequency_cm-1": 601, "symmetry": "Eu", "allowed_in": "infrared", "gruneisen_parameter": 0.9, "slope_cm-1_per_GPa": 4.4, "kinetic_energy_and_motion": "O 100%; stretches As–O"}, {"frequency_cm-1": 639, "symmetry": "A2g", "allowed_in": "neither Raman nor infrared", "gruneisen_parameter": 0.85, "slope_cm-1_per_GPa": 4.5, "kinetic_energy_and_motion": "O 97%; stretches As–O"}, {"frequency_cm-1": 664, "symmetry": "A2u", "allowed_in": "infrared", "gruneisen_parameter": 0.53, "slope_cm-1_per_GPa": 2.9, "kinetic_energy_and_motion": "O 61%, As 39%; stretches As–O"}, {"frequency_cm-1": 700, "symmetry": "A1u", "allowed_in": "neither Raman nor infrared", "gruneisen_parameter": 0.74, "slope_cm-1_per_GPa": 4.3, "kinetic_energy_and_motion": "O 100%; stretches As–O"}, {"frequency_cm-1": 746, "symmetry": "A1g", "allowed_in": "Raman", "gruneisen_parameter": 0.72, "slope_cm-1_per_GPa": 4.4, "kinetic_energy_and_motion": "O 100%; stretches As–O"}, {"frequency_cm-1": 758, "symmetry": "Eg", "allowed_in": "Raman", "gruneisen_parameter": 0.77, "slope_cm-1_per_GPa": 4.8, "kinetic_energy_and_motion": "O 98%; stretches As–O"}], "bulk_modulus_GPa": 122, "percent_change_of_axes_for_1_percent_of_volume": {"a": 0.19, "c": 0.62}}, "ground_state": {"method": "r²SCAN", "program": "dft", "energy_above_hull_meV_per_atom": 0, "magnetic_order": "none"}, "notes_on_the_results": {"notes": ["A separate calculation of its harmonic spectrum, by frozen waves, found no imaginary mode at its own wavevectors."]}, "run_times": {"this_property": ["r²SCAN relaxation in a fixed cell, 3 runs (9 atoms, 8×8×8 k-mesh): from 18 s (1 step) to 22 s (3 steps) on 4 vCPUs (Intel Xeon), summing to 58 s.", "r²SCAN relaxation in a fixed cell, 2 runs (9 atoms, 8×8×8 k-mesh, 2 steps): 10 to 11 s each on 16 vCPUs (Intel Xeon).", "r²SCAN DFPT Γ-point phonons with their ground state, 3 runs (9 atoms, 5×5×5 k-mesh): 7 to 22 s each on 16 vCPUs, summing to 36 s.", "Together these used 19 vCPU-minutes."]}}